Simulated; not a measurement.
{"formula": "Na2NiCrF7", "space_group": "Imma", "property": "refractive index and optical absorption", "method": {"name": "r²SCAN+U by independent particles, moved to HSE06's gap, without excitons, local fields, phonons or spin–orbit coupling", "program": "dft", "known_error": "We have no test on magnets, and in our tests on 54 other crystals with direct gaps over 1.2 eV, it missed the refractive index measured below the gap by 3% on average."}, "notes": ["In a magnet one shift for all transitions is crude, and those within an ion's own shell, which colour many such crystals, are missing.", "The onsets share the error of HSE06's gap. In our tests on 44 magnetic insulators of 3d metals, HSE06 missed the measured gap, mostly an edge of absorption, by 0.7 eV on average, and was usually too wide.", "The remaining notes are on the crystal's structure and ground state.", "In our tests on five chlorides and bromides, the gap in r²SCAN with a U was up to 1.5 eV too narrow. We have tested no fluoride, whose gap may be several eV too narrow.", "r²SCAN+U can choose the wrong magnetic order, or give one to a crystal that really has none."], "caution": "The crystal's structure or ground state is in some doubt; see the notes after the results.", "structure": {"cell": {"a": 7.161, "b": 10.209, "c": 7.404}, "sites": [["Na", "4a", 0, 0, 0], ["Na", "4c", 0.25, 0.25, 0.25], ["Ni", "4d", 0.25, 0.25, 0.75], ["Cr", "4b", 0, 0, 0.5], ["F", "4e", 0, 0.25, 0.8576], ["F", "8h", 0, 0.0899, 0.2708], ["F", "16j", 0.1989, 0.1156, 0.5615]], "relaxed_in": "r²SCAN+U (U = 2.4 eV on Ni and 1 eV on Cr)", "starting_structure": "a measured one from the Crystallography Open Database"}, "values": {"refractive_index_at_long_wavelengths": 1.47, "electronic_permittivity": 2.16, "refractive_index_at_589_nm": 1.48, "refractive_index_at_589_nm_by_polarisation": {"along a": 1.49, "along b": 1.48, "along c": 1.47}, "birefringence_at_long_wavelengths": 0.012, "birefringence_at_589_nm": 0.013, "abbe_number": 62, "onset_of_direct_absorption_at_1_per_μm_eV": 5.67, "onset_above_band_gap_eV": 0.26, "onset_of_direct_absorption_at_10_per_μm_eV": 7.78, "direct_absorption_at_589_nm_per_μm": 0, "efficiency_of_an_ideal_solar_cell_0.5_μm_thick_by_direct_absorption_percent": 0.0}, "ground_state": {"method": "r²SCAN+U", "program": "dft", "energy_above_hull_meV_per_atom": 2, "magnetic_order": "ferrimagnetic", "kind_of_order_is_decided_in_this_method": false}, "notes_on_the_results": {"notes": ["Every transition is moved up by 1.39 eV, which makes the least direct gap 5.41 eV, as in HSE06. That is also its band gap.", "The transition across r²SCAN+U's least direct gap, at Γ, is forbidden or nearly so: its Kane energy 2|p|²/m is under 0.01 eV. No transition at that point up to 3.0 eV higher has a mean Kane energy of 1 eV.", "Some polarisation reaches 1 per μm at 5.57 eV, and at 5.68 eV all of them do, a spread of 0.11 eV. By axis, it is first reached at 5.68 eV along a, 5.57 eV along b and 5.68 eV along c.", "Up to 12 eV, the mean ε₂, smoothed, has peaks of 0.26 at 6.5 eV, 1.3 at 8.2 eV and 2.2 at 9.9 eV.", "The remaining notes are on the crystal's structure and ground state.", "The magnetic order is undecided, since the lowest states are too close to rank with confidence."]}, "run_times": {"this_property": ["HSE06 single point with band energies (22 atoms, 3×3×3 k-mesh, bands at 6 k-points, spin-polarised): 69 s on 16 vCPUs (AMD EPYC).", "r²SCAN+U single point with independent-particle optics, 2 runs (22 atoms, 192 k-points, spin-polarised): 49 s (1 k-point for the optics, 57 empty bands) and 9.9 min (81 empty bands) on 16 vCPUs (AMD EPYC).", "Together these used 3.2 vCPU-hours."]}}